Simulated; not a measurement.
{"formula": "Hf5TaN6", "space_group": "C2/m", "property": "optical response and colour of a metal", "method": {"name": "r²SCAN", "program": "dft", "known_error": "In our tests on 21 metals, its reflectance near 633 nm missed the measured one by 4 percentage points in the median, but by 19 to 28 in copper, TiN and AuAl₂, and in an earlier test by 38 in VN."}, "notes": ["The spectrum is that of independent particles, without local fields or spin–orbit coupling. The free electrons' damping isn't calculated, but taken as 0.1 eV. The transitions between bands are smeared by 0.1 eV, and their lifetimes, which would smooth peaks and dips, are left out.", "A reflectance is a flat surface's at normal incidence, and the colour is that of its mirror reflection in daylight. They and ε are means over polarisations. The film is free-standing and has that mean ε, and the sunlight is AM1.5G. The sphere is far smaller than the wavelength, and a value for a range is a mean over photon energy.", "The lowest plasmon is taken as the first energy at which ε₁ rises through zero with an ε₂ under 2, or under 5 if that zero is sharp. The strongest peak of energy loss can lie far higher."], "structure": {"cell": {"a": 5.521, "b": 9.557, "c": 5.503, "beta": 109.32}, "sites": [["Hf", "2a", 0, 0, 0], ["Hf", "4g", 0, 0.3369, 0], ["Hf", "4h", 0, 0.1662, 0.5], ["Ta", "2d", 0, 0.5, 0.5], ["N", "4i", 0.2461, 0, 0.7506], ["N", "8j", 0.2472, 0.1689, 0.248]], "relaxed_in": "r²SCAN", "starting_structure": "a calculated one from the Alexandria database"}, "values": {"unscreened_plasma_energy_of_free_electrons_eV": 6.99, "least_unscreened_plasma_energy_over_polarisations_eV": 6.78, "polarisation_of_plasmon_and_onset": "none, as they are those of the mean ε", "lowest_plasmon_eV": 3.85, "interband_onset_eV": null, "width_of_clear_window_above_plasmon_eV": 0.0, "reflectance_percent": {"450 nm": 81, "550 nm": 88, "633 nm": 90, "650 nm": 91}, "permittivity_at_633_nm": {"ε1": -21, "ε2": 5.2}, "interband_ε2": {"0.5 eV": 127, "0.75 eV": 126, "1 eV": 44, "1.25 eV": 20, "1.5 eV": 11, "2 eV": 4.3, "3 eV": 1.9, "5 eV": 1.9}, "plasmonic_quality_−ε1/ε2_at_633_nm": 3.9, "colour_CIELAB": {"L*": 95, "a*": 0, "b*": 5, "C*": 5}, "sunlight_absorbed_by_an_opaque_piece_percent": 13, "daylight_through_a_10_nm_film_percent": 44, "width_of_hyperbolic_range_eV": 0.0, "absorption_of_a_small_sphere_in_water_um2_per_um3": {"400 to 700 nm": 31, "700 to 1350 nm": 1.1}, "mean_interband_ε2_from_800_to_2500_nm": 66}, "ground_state": {"method": "r²SCAN", "program": "dft", "energy_above_hull_meV_per_atom": 88, "magnetic_order": "none"}, "notes_on_the_results": {"notes": ["The free electrons' plasma energy is 6.99 eV (7.4 at 32° from a, 6.8 at 52° from c and 6.8 along b). With the transitions between bands, the lowest plasmon lies at 3.85 eV, where the mean ε₁ rises through zero and ε₂, with the free electrons' part, is 1.4.", "Up to 8 eV, the mean ε₂ of the transitions between bands has a local peak of 163 at 0.6 eV. It is already over 1 at 0.3 eV, the lowest energy that is looked at, so no onset is given. It is over 1 at the plasmon, so no clear window, in which it would stay under 1, opens there.", "At 633 nm, depending on the polarisation, the reflectance runs from 89 to 92%, a contrast of 3 points.", "Between 0.5 and 5 eV, a small sphere of it in water absorbs with its most prominent peak at 3.21 eV, where its cross-section for each volume is 184 μm² per μm³ and ε is −3.2 + 1.6i for the polarisation that absorbs most. The sphere's plasmon needs ε₁ near −3.5 and a small ε₂."]}, "run_times": {"this_property": ["r²SCAN single point with independent-particle optics (12 atoms, 8×8×8 k-mesh, 75 empty bands): 61 min on 16 vCPUs (AMD EPYC)."]}}